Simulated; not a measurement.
{"formula": "NH4SnBr3", "space_group": "R3", "property": "effective masses", "method": {"name": "r²SCAN+rVV10 without spin–orbit coupling or phonons, as the bare bands' conductivity masses, averaged over each edge's carriers at 300 K", "program": "Our DFT code and BoltzTraP2 26.3.1", "known_error": "We have no test on crystals of molecules, whose masses depend strongly on the functional, and whose real carriers often hop as small polarons."}, "notes": ["A carrier's mass is the harmonic mean over directions.", "The distance to the next band is the least at one k-point, among the states within 0.1 eV of the edge.", "Spin–orbit coupling on its heavy atoms can change the masses markedly.", "Coordinates of k are in the reciprocal axes of the conventional cell.", "The remaining notes are on the crystal's structure and ground state.", "With spin–orbit coupling a gap in r²SCAN+rVV10 is usually too narrow, so it needn't be nearer the real one than the gap without."], "caution": "The crystal's structure or ground state is in some doubt; see the notes after the results.", "values": {"electron_mass_mₑ": 0.47, "electron_masses_by_direction_mₑ": {"in the ab plane": 0.59, "along c": 0.34}, "electron_density_of_states_mass_mₑ": 0.76, "effective_density_of_conduction_states_at_300_K_per_cm3": 1.7e+19, "conduction_bottom_at": "near k = (0, 0, 1.19)", "distance_to_the_next_conduction_band_eV": 0.36, "hole_mass_mₑ": 0.29, "hole_masses_by_direction_mₑ": {"in the ab plane": 0.36, "along c": 0.21}, "hole_density_of_states_mass_mₑ": 0.28, "effective_density_of_valence_states_at_300_K_per_cm3": 3.8e+18, "valence_top_at": "zone-boundary point k = (0, 0, 1.5)", "distance_to_the_next_valence_band_eV": 2.0}, "structure": {"cell": {"a": 7.696, "c": 11.524}, "sites": [["N", "3a", 0, 0, 0], ["H", "3a", 0, 0, 0.089], ["H", "9b", 0.1308, 0.0086, 0.9707], ["Sn", "3a", 0, 0, 0.4455], ["Br", "9b", 0.0004, 0.429, 0.9102]], "relaxed_in": "r²SCAN+rVV10", "starting_structure": "a calculated one from the Open Quantum Materials Database"}, "ground_state": {"method": "r²SCAN+rVV10", "program": "our DFT code", "energy_above_hull_meV_per_atom": 33, "magnetic_order": "none"}, "repeats": [{"of": "a calculation of effective masses", "report": ["Carrier masses, on the structure that our DFT code relaxed, by BoltzTraP2 on VASP's bands in r²SCAN+rVV10 without spin–orbit coupling, whose gap is 1.77 eV. They are averaged over the carriers in all of a band edge's valleys at 300 K, with one relaxation time. Below, k is in the reciprocal axes of the conventional cell.", "Electrons, whose edge lies at a point near k = (0, 0, 1.19): 0.59 mₑ in the ab plane and 0.34 along c, with a harmonic mean of 0.47. Their density-of-states mass, with all bands and valleys, is 0.77 mₑ. At the edge's own wavevector, the next band lies 0.81 eV higher. Among the states within 0.1 eV of the edge, that vertical distance falls to about 0.35 eV.", "Holes, whose edge lies at the zone-boundary point k = (0, 0, 1.5): 0.36 mₑ in the ab plane and 0.21 along c, with a harmonic mean of 0.29. Their density-of-states mass, with all bands and valleys, is 0.29 mₑ. At the edge's own wavevector, the next band lies 2.11 eV lower. Among the states within 0.1 eV of the edge, that vertical distance falls to about 1.99 eV.", "Each run chooses its own uniform k-mesh, which here has 343 points, so part of any difference from another run may be the mesh's."], "run_times": {"this_calculation": ["BoltzTraP2, band interpolation and Boltzmann transport (9 atoms, 4 bands, 539 irreducible k-points): 9 s on 4 vCPUs (Intel Xeon)."]}}], "notes_on_the_results": {"notes": ["The remaining notes are on the crystal's structure and ground state.", "In our tests on crystals of molecules, so narrow a gap in r²SCAN+rVV10 was typically 25 to 40% narrower than HSE06's, which may itself be too narrow."]}, "run_times": {"this_property": ["Our DFT code, r²SCAN+rVV10 single point with band energies (9 atoms, 50 k-points, bands at 60 k-points): 17 s on 4 vCPUs (Intel Xeon).", "Our DFT code, r²SCAN+rVV10 single point with band energies, 4 runs (9 atoms, 50 k-points): from 8 s (bands at 260 k-points) to 12 s (bands at 320 k-points) on 16 vCPUs (Intel Xeon), summing to 42 s.", "BoltzTraP2, band interpolation and Boltzmann transport (9 atoms, 4 bands, 539 irreducible k-points): 5 s on 4 vCPUs (Intel Xeon).", "Together these used 13 vCPU-minutes."]}}